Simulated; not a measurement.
{"reaction": "[As(C₆H₄O₂)(OH)₄]⁻ ⇌ [AsO₃(C₆H₅O₂)]²⁻ + H₂O + H⁺", "what": "Loss of a proton from As(V) with 1 × catecholate, at a net charge of −1", "ligand": {"name": "catecholate", "as_a_neutral_molecule": "C₆H₆O₂", "SMILES_without_its_movable_protons,_and_with_its_donors_numbered": "[O-:1]c1ccccc1[O-:2]"}, "about": "An equilibrium in water at 25 °C and infinite dilution, of the sort that decides what wet etches, cleans and polishes dissolve and keep in solution. A complex here has one central atom, and is given in its lowest form found, with whatever number of bound waters that has. Ions and ligands are crossed to fill series, so many of these species would really precipitate, polymerise or react further, or form too slowly to be seen, and none of that is considered.", "series": ["Loss of a proton from M(V) with 1 × catecholate, at a net charge of −1", "Loss of a proton from As(V) with 1 × L, at a net charge of −1", "Loss of a proton from As(V) with n × catecholate, at a net charge of −1", "Loss of a proton from As(V) with 1 × catecholate, at a net charge of q"], "method": {"solvent": "There are two models of the water, both inside a continuum. The fuller one gives each solute 12 explicit outer waters, beyond any that are bound to its centre. The other has no outer waters. The continuum has no hydrogen bonds, and hydrates small or highly charged ions too weakly, so without outer waters a reaction that neutralises charge is often too favourable by many powers of ten.", "structures": "The learned potential OrbMol-v2, with a cheap continuum and corrections from DFT, searched the number of bound waters, the donors, the protons' places, the shape and the conformation. The lowest forms were then relaxed in B3LYP-D4 by PySCF, in C-PCM water with SMD's radii, with def2-SVP on H to F, def2-TZVP on heavier atoms (less the main groups' f functions), and diffuse functions on N, chalcogens and halogens. They were ranked by their free energy in ωB97M-V, the main method, less 8 kJ/mol for each bound water, which is our estimate of its gain from outer waters. The lowest was given outer waters, as were any close second and any likely form with one or two more bound waters, which may last only among outer ones. The lowest of those was then taken, by that method and the potential's vibrations, or by DFT's own where those were in doubt. It's used in every method. The model with no outer waters uses the form from which that cluster was begun, which needn't be its own lowest. Except under its clusters, a species is described below as it is with no outer waters.", "outer_waters": "The learned potential searched about 250 arrangements of the outer waters on that form, and B3LYP-D4 relaxed the whole of the likeliest cluster in which the solute keeps its protons and ligands. Its vibrations are from one-sided differences of DFT's forces, less the potential's estimate of their anharmonic error. A solute X has the chemical potential of X(H₂O)₁₂, less that of (H₂O)₁₂ at a twelfth of the liquid's concentration. One minimum so stands for the liquid's many arrangements. Bound waters may come off as it relaxes, which leaves more than 12 outer ones, and those further ones are subtracted at water's own chemical potential. The solute's conformation isn't searched again among the waters, so it may keep an inner hydrogen bond that they would really open. A free ligand, or an ion with only water's ligands, usually has the mean of two or three independent searches. Any CCSD(T) value with outer waters is ωB97M-V's, plus what CCSD(T) changes in the reaction without them, in which each proton is for this counted as H₃O⁺ less H₂O. There is none if a species has another form among the waters.", "free_energies": "All methods share the terms for nuclear motion: a rigid rotor with B3LYP-D4's unscaled harmonic vibrations, from differences of its forces, with Grimme's free-rotor entropy for modes under about 100 cm⁻¹. Small imaginary wavenumbers, which waters' nearly free turns often give, count as real. The terms include the spin's multiplicity and the symmetry number, which for a complex and its clusters is that of its donors on the nearest ideal polyhedron, halved if it's chiral and its ligand isn't. A linear complex has the whole molecule's, if that is larger. Other forms, conformers and orbital degeneracy aren't counted. Solutes are at 1 mol/L, and water is the pure liquid.", "energies": "Final energies are single points by PySCF, in the def2-TZVPD basis with density fitting, in SMD's continuum of water at 25 °C, with SMD18's radii for Br and I and at least 2 Å for each metal. Elements past Kr have def2's scalar-relativistic core potentials, and there is no other relativity, no spin–orbit coupling and no counterpoise correction. The second continuum is C-PCM, with 1.2 times the van der Waals radii (1.32 Å for H, and at least 2.4 Å for metals) and no surface tensions. The values in a vacuum are on the same structures. There most ions with two or more negative charges don't bind their last electrons, which only the basis holds in. CCSD(T) is a composite estimate of its basis limit in a vacuum, with ωB97M-V's solvation energy added: Hartree–Fock in quadruple zeta, MP2's correlation extrapolated from triple and quadruple zeta (both by PySCF), and Psi4's DLPNO-CCSD(T) less its local MP2 in triple zeta, with its normal cut-offs, but for a tight one on pairs and looser ones on triples. The bases are jun-cc-pV(n+d)Z for H, B to F and Al to Cl, cc-pwCVnZ for the d block, and aug-cc-pwCVnZ less its highest diffuse shell for the heavier p block, with core potentials from Cu on. The d block's outer cores and the heavier p block's d shells are correlated, and other cores are frozen. On 14 small reactions of ours, the local approximation was 0.014 eV (0.6% of their mean size) from canonical CCSD(T) on average, and at most 0.04 eV (3%), and bound every complex a little too weakly.", "water": "With outer waters, a water molecule's chemical potential is the step from (H₂O)₁₂ to (H₂O)₁₃, by the means of about 16 searches of each. Without them, it's that of one molecule in the continuum, at 55.34 mol/L.", "protons": "With outer waters, the proton's chemical potential is calculated, as the step from (H₂O)₁₂ to H⁺(H₂O)₁₂. Without them it isn't calculated: its hydration free energy is −1112.5 kJ/mol, which Tissandier and colleagues derived from measurements (as given by Kelly, Cramer and Truhlar, J. Phys. Chem. B 111, 408).", "properties": "Charges, spins and Wiberg's bond orders are of ωB97M-V's orbitals in SMD, in intrinsic atomic orbitals that are built on the free atoms' Hartree–Fock orbitals. The frontier levels are that calculation's too, where the lowest empty one is often a diffuse state, and the dipole is about the centre of mass.", "tests": "Of 464 species that were searched again with twice the starts, 13 came out over 14 kJ/mol lower with outer waters, which is 2.5 powers of ten in a constant, and 13 as much higher. The largest fall was 25 kJ/mol. Of 925 searches of outer waters on ions that had several, 1 ended over 25 kJ/mol above their middle one, or the lower of two. Such a stray is left out, but wouldn't be noticed in a complex with a ligand, which nearly always has only one. In 189 reactions with no outer waters, ωB97M-V/def2-QZVPPD was 2.9 kJ/mol from the main method on average (4.2% of their free energies' mean size). In 189 reactions with no outer waters, ωB97M-V by Psi4 was 0.9 kJ/mol from the main method on average (1.3% of their free energies' mean size).", "runs": "The runs below include those on rival forms, whose warnings needn't apply to the forms that are used."}, "results": [{"model": "with 12 outer waters", "equation": "[As(C₆H₄O₂)(OH)₄]⁻ ⇌ [AsO₃(C₆H₅O₂)]²⁻ + H₂O + H⁺", "known_error": "Against 183 pKa values of complexes and oxoacids that were measured, or follow from measured constants, ωB97M-V's values with 12 outer waters were 1.6 powers of ten off on average (26% of their mean size), with a mean error of −0.3. The other methods' average misses were: PBE0-D3(BJ) 2.2, r²SCAN-D4 2.6, CCSD(T) 2.1 (on 81). Between like-charged cases that differ only in the ion or the ligand, the 1548 changes were off by 55% of their measured mean size, and 90% of the 1221 of a power of ten or more had the right sign. Within one oxidation state, the 563 changes were off by 80% of their measured mean size, and 85% of the 362 of a power of ten or more had the right sign. The check of ωB97M-V, whose marks were 2 powers of ten, 50% and 85%, was missed. For the 29 with this case's charges, the mean error was +0.0, with a standard deviation of 1.6. For the 3 with this ion, the mean error was +1.3. Too few have this ligand to give an error for those.", "scatter": "Independent searches of one solute's outer waters scatter by about 6 kJ/mol, which here is a standard deviation of about 1.4 in the value.", "pKa": {"ωB97M-V": 9.2, "PBE0-D3(BJ)": 6.0, "r²SCAN-D4": 9.0, "CCSD(T)": 3.9}, "agreement": "The 4 methods agree in sign, and span 5.3, or 58% of ωB97M-V's value. They share the structures and the model of the water, whose errors aren't in that spread."}, {"model": "with no outer waters", "equation": "[As(C₆H₄O₂)(OH)₄]⁻ ⇌ [AsO₃(C₆H₅O₂)]²⁻ + H₂O + H⁺", "known_error": "Against 184 pKa values of complexes and oxoacids that were measured, or follow from measured constants, ωB97M-V's values with no outer waters were 3.7 powers of ten off on average (61% of their mean size), with a mean error of −1.6. The other methods' average misses were: PBE0-D3(BJ) 3.7, r²SCAN-D4 3.6, LC-ωPBE-D3(BJ) 3.8, CCSD(T) 4.3 (on 98). Between like-charged cases that differ only in the ion or the ligand, the 1583 changes were off by 91% of their measured mean size, and 87% of the 1256 of a power of ten or more had the right sign. Within one oxidation state, the 564 changes were off by 118% of their measured mean size, and 85% of the 363 of a power of ten or more had the right sign. The check of ωB97M-V, whose marks were 2 powers of ten, 50% and 85%, was missed. For the 29 with this case's charges, the mean error was +2.8, with a standard deviation of 2.9. For the 3 with this ion, the mean error was +4.9. Too few have this ligand to give an error for those.", "pKa": {"ωB97M-V": 11.7, "PBE0-D3(BJ)": 13.2, "r²SCAN-D4": 14.2, "LC-ωPBE-D3(BJ)": 13.7, "CCSD(T)": 8.1}, "agreement": "The 5 methods agree in sign, and span 6.1, or 52% of ωB97M-V's value. They share the structures and the model of the water, whose errors aren't in that spread.", "in_another_continuum": {"ωB97M-V in C-PCM": 16.5}}], "free_energy's_parts_kJ_per_mol": {"ωB97M-V energy in a vacuum": 1884.6, "ωB97M-V SMD solvation": -621.8, "the protons' cited hydration": -1112.5, "B3LYP-D4 nuclear motion, with spin and symmetry": -83.6, "total with no outer waters": 66.6, "ωB97M-V change to the model with outer waters": -14.3, "total with 12 outer waters": 52.4}, "species": [{"species": "[As(C₆H₄O₂)(OH)₄]⁻", "spin": "singlet", "coordination_number": 6, "shape": "octahedral", "opposite_each_other": ["OH and OH", "OH and phenolic O of C₆H₄O₂", "OH and phenolic O of C₆H₄O₂"], "bonds_to_the_centre": [{"donor": "phenolic O of C₆H₄O₂", "B3LYP-D4_lengths_Å": [1.901, 1.917], "ωB97M-V_bond_orders": [0.53, 0.52]}, {"donor": "OH", "B3LYP-D4_lengths_Å": [1.817, 1.828, 1.84, 1.844], "ωB97M-V_bond_orders": [0.65, 0.64, 0.62, 0.62]}], "ωB97M-V_charges_e": {"As": 2.07, "C₆H₄O₂": -1.12, "OH, on average": -0.49}, "most_positive_proton": {"on": "O", "ωB97M-V_charge_e": 0.402, "B3LYP-D4_bond_length_Å": 0.97}, "ωB97M-V_levels_eV": {"highest filled": -7.838, "lowest empty": 0.714}, "ωB97M-V_dipole_D": 4.02, "ωB97M-V_SMD_solvation_energy_kJ_per_mol": -266.5, "CCSD_T1_diagnostic": 0.0137, "B3LYP-D4_zero_point_energy_kJ_per_mol": 376.1, "symmetry_number": 2, "searched": {"relaxations by the learned potential": 176, "constitutions ranked by DFT": 16, "forms that DFT began to relax": 9}, "other_forms": [{"form": "[AsO₂(C₆H₅O₂)(OH)]⁻", "spin": "singlet", "shape": "tetrahedral", "donors": {"phenolic O of C₆H₅O₂": 1, "O": 2, "OH": 1}, "the_ligands'_movable_protons_are_on": {"phenolic O": 1}, "free_energy_above_it_with_no_outer_waters_kJ_per_mol": {"ωB97M-V": 13.8, "PBE0-D3(BJ)": 8.3, "r²SCAN-D4": 22.5, "LC-ωPBE-D3(BJ)": 10.9}}, {"form": "[AsO₂(C₆H₄O₂)]⁻", "spin": "singlet", "shape": "tetrahedral", "donors": {"phenolic O of C₆H₄O₂": 2, "O": 2}, "free_energy_above_it_with_no_outer_waters_kJ_per_mol": {"ωB97M-V": 13.2, "PBE0-D3(BJ)": 8.9, "r²SCAN-D4": 22.4, "LC-ωPBE-D3(BJ)": 9.5}}], "B3LYP-D4_harmonic_wavenumbers_cm⁻¹": "50 124 178 179 221 253 259 263 269 281 305 307 325 339 345 353 370 468 521 549 580 581 584 591 613 640 650 756 759 820 872 878 949 980 992 992 1008 1034 1038 1109 1146 1228 1281 1291 1380 1485 1514 1636 1643 3175 3184 3193 3198 3777 3781 3787 3788", "B3LYP-D4_atoms_Å": "As 0.000 0.000 0.000; O 1.171 -1.079 1.040; C 2.103 -1.695 0.281; C 3.059 -2.577 0.783; C 3.985 -3.158 -0.099; C 3.949 -2.858 -1.464; C 2.986 -1.971 -1.972; C 2.067 -1.392 -1.099; O 1.103 -0.523 -1.478; H 3.076 -2.802 1.852; H 4.737 -3.849 0.291; H 4.672 -3.313 -2.145; H 2.946 -1.727 -3.036; O -0.853 0.508 1.522; O -1.050 -1.503 -0.190; O 1.043 1.495 0.249; O -1.106 0.859 -1.175; H -0.828 1.787 -1.228; H -1.562 -0.132 1.686; H -1.736 -1.312 -0.849; H 1.711 1.512 -0.455", "its_clusters_with_outer_waters": [{"hydrogen_bonds_given_to_the_outer_waters": 4, "hydrogen_bonds_taken_from_them": 7, "ωB97M-V_charge_on_them_e": -0.22, "B3LYP-D4_bonds_to_the_centre_Å": {"phenolic O of C₆H₄O₂": [1.916, 1.916], "OH": [1.813, 1.827, 1.83, 1.835]}, "ωB97M-V_chemical_potential_less_that_with_no_outer_waters_kJ_per_mol": 3.6}], "the_first_cluster's_B3LYP-D4_atoms_Å": "As 0.000 0.000 0.000; O 1.402 -0.924 0.922; C 2.499 -1.074 0.146; C 3.673 -1.696 0.569; C 4.753 -1.798 -0.321; C 4.655 -1.284 -1.617; C 3.475 -0.656 -2.046; C 2.403 -0.552 -1.162; O 1.223 0.035 -1.474; H 3.734 -2.095 1.584; H 5.675 -2.286 0.007; H 5.499 -1.368 -2.306; H 3.383 -0.250 -3.055; O -1.000 -0.080 1.510; O -0.629 -1.623 -0.566; O 0.696 1.568 0.629; O -1.252 0.843 -1.043; H -1.349 1.802 -0.812; H -1.677 -0.783 1.429; H -0.597 -1.704 -1.551; H 0.853 2.231 -0.086; O -4.378 4.021 -1.003; H -4.684 3.315 -0.384; H -4.668 3.727 -1.880; O 1.859 -0.255 3.607; H 1.567 0.682 3.594; H 1.704 -0.547 2.683; O 0.884 3.619 -1.236; H -0.071 3.725 -1.032; H 0.911 3.127 -2.088; O -1.732 3.471 -0.357; H -2.624 3.720 -0.692; H -1.889 3.179 0.575; O -1.424 0.633 -3.730; H -2.323 0.848 -4.018; H -1.421 0.740 -2.744; O -2.924 -2.161 0.797; H -3.461 -1.497 0.316; H -2.116 -2.206 0.234; O -0.612 -1.967 -3.308; H -0.963 -1.093 -3.603; H -1.290 -2.610 -3.561; O -2.351 2.300 2.066; H -1.879 1.452 1.893; H -3.271 2.143 1.764; O -4.843 1.975 0.783; H -4.573 1.205 0.218; H -5.694 1.734 1.178; O -3.834 -0.003 -0.759; H -4.205 -0.135 -1.643; H -2.891 0.274 -0.900; O 0.921 2.382 3.197; H 0.821 2.137 2.242; H 1.640 3.031 3.214; O 1.087 1.933 -3.456; H 1.225 1.228 -2.783; H 0.203 1.708 -3.808"}, {"species": "[AsO₃(C₆H₅O₂)]²⁻", "spin": "singlet", "coordination_number": 4, "shape": "tetrahedral", "bonds_to_the_centre": [{"donor": "phenolic O of C₆H₅O₂", "B3LYP-D4_lengths_Å": [1.851], "ωB97M-V_bond_orders": [0.55]}, {"donor": "O", "B3LYP-D4_lengths_Å": [1.672, 1.675, 1.696], "ωB97M-V_bond_orders": [1.06, 1.05, 0.95]}], "ωB97M-V_charges_e": {"As": 2.06, "C₆H₅O₂": -0.69, "O, on average": -1.12}, "the_ligands'_movable_protons_are_on": {"phenolic O": 1}, "most_positive_proton": {"on": "O", "ωB97M-V_charge_e": 0.375, "B3LYP-D4_bond_length_Å": 1.02}, "ωB97M-V_levels_eV": {"highest filled": -8.156, "lowest empty": 0.965}, "ωB97M-V_dipole_D": 14.15, "ωB97M-V_SMD_solvation_energy_kJ_per_mol": -857.5, "CCSD_T1_diagnostic": 0.0154, "B3LYP-D4_zero_point_energy_kJ_per_mol": 279.5, "symmetry_number": 3, "searched": {"relaxations by the learned potential": 176, "constitutions ranked by DFT": 13, "forms that DFT began to relax": 9}, "B3LYP-D4_harmonic_wavenumbers_cm⁻¹": "32 63 143 189 216 233 286 300 308 333 375 425 497 536 575 595 622 757 771 772 794 820 845 855 882 885 966 1003 1052 1110 1145 1204 1274 1286 1334 1452 1515 1518 1630 1650 2728 3176 3185 3192 3200", "B3LYP-D4_atoms_Å": "As 0.000 0.000 0.000; O -0.521 1.746 0.327; C -1.095 2.110 1.519; C -0.399 2.967 2.380; C -0.989 3.441 3.555; C -2.292 3.048 3.878; C -2.988 2.178 3.036; C -2.405 1.691 1.857; O -3.126 0.862 1.058; H 0.613 3.268 2.097; H -0.433 4.116 4.211; H -2.768 3.412 4.792; H -4.003 1.854 3.281; O -1.496 -0.797 -0.058; O 0.771 0.149 -1.476; O 0.954 -0.446 1.303; H -2.516 0.216 0.557", "its_clusters_with_outer_waters": [{"hydrogen_bonds_given_to_the_outer_waters": 0, "hydrogen_bonds_taken_from_them": 8, "ωB97M-V_charge_on_them_e": -0.61, "B3LYP-D4_bonds_to_the_centre_Å": {"phenolic O of C₆H₅O₂": [1.832], "O": [1.666, 1.682, 1.697]}, "ωB97M-V_chemical_potential_less_that_with_no_outer_waters_kJ_per_mol": -26.8}], "the_first_cluster's_B3LYP-D4_atoms_Å": "As 0.000 0.000 0.000; O -0.320 1.803 -0.041; C -0.842 2.459 1.053; C -0.024 3.315 1.794; C -0.552 4.054 2.856; C -1.908 3.931 3.179; C -2.727 3.063 2.452; C -2.204 2.314 1.392; O -3.033 1.483 0.692; H 1.029 3.395 1.515; H 0.094 4.724 3.427; H -2.332 4.506 4.006; H -3.784 2.947 2.699; O -1.561 -0.640 0.181; O 0.693 -0.298 -1.485; O 0.989 -0.223 1.342; H -2.529 0.670 0.387; O 2.843 1.241 -1.914; H 2.513 1.947 -2.517; H 2.053 0.648 -1.769; O -0.272 0.040 3.741; H -1.145 -0.337 3.488; H 0.218 0.029 2.878; O 1.568 -2.770 2.190; H 1.375 -2.669 3.145; H 1.359 -1.878 1.820; O -0.772 2.943 -2.522; H -0.596 2.557 -1.637; H -1.486 2.368 -2.893; O -2.521 -1.196 2.652; H -2.160 -1.031 1.741; H -3.327 -0.659 2.694; O 3.227 1.369 0.891; H 3.162 1.446 -0.085; H 2.452 0.803 1.120; O -4.431 2.656 -1.381; H -3.977 2.245 -0.609; H -5.358 2.386 -1.298; O 1.703 3.128 -3.609; H 0.765 3.041 -3.291; H 1.698 2.772 -4.510; O -2.655 -1.148 -2.238; H -2.263 -0.997 -1.336; H -3.531 -1.527 -2.071; O 0.921 -2.127 4.897; H 0.458 -1.320 4.549; H 0.214 -2.683 5.260; O -2.909 1.392 -3.339; H -2.809 0.480 -2.976; H -3.531 1.830 -2.714; O 5.062 -0.125 -2.718; H 4.254 0.372 -2.433; H 5.639 -0.117 -1.941"}], "run_times": ["a search by a learned potential (OrbMol-v2, with a cheap continuum), with single points and forces by B3LYP-D4 in C-PCM water in PySCF, 2 runs (23 to 24 atoms): 561 to 570 s each on 8 vCPUs (AMD EPYC).", "relaxation of the likeliest forms by B3LYP-D4 in C-PCM water, in PySCF, 2 runs (20 to 24 atoms): 651 to 965 s each on 8 vCPUs (AMD EPYC).", "a search by a learned potential (OrbMol-v2, with a cheap continuum), with single points by B3LYP-D4 in C-PCM water in PySCF (3 atoms): 18 s on 8 vCPUs (AMD EPYC).", "relaxation of the likeliest forms by B3LYP-D4 in C-PCM water, in PySCF (3 atoms): 17 s on 4 vCPUs (AMD EPYC).", "vibrations by B3LYP-D4 in C-PCM water, in PySCF (3 atoms): 5 s on 4 vCPUs (AMD EPYC).", "def2-TZVPD single points in PySCF, in four functionals in SMD water, and in ωB97M-V also in C-PCM and a vacuum, 5 runs (3 to 21 atoms): 11 to 648 s each on 4 vCPUs (AMD EPYC).", "def2-TZVPD single points in PySCF, in four functionals in SMD water, and in ωB97M-V also in C-PCM and a vacuum (24 atoms): 526 s on 8 vCPUs (AMD EPYC).", "vibrations by B3LYP-D4 in C-PCM water, in PySCF, 4 runs (15 to 21 atoms): 245 to 695 s each on 16 vCPUs (AMD EPYC, Intel Xeon).", "a search of outer waters by a learned potential (OrbMol-v2, with a cheap continuum), 2 runs (53 to 57 atoms): 668 to 1,042 s each on 32 vCPUs (AMD EPYC, Intel Xeon).", "relaxation with outer waters by B3LYP-D4 in C-PCM water, in PySCF, 2 runs (53 to 57 atoms): 987 to 3,406 s each on 16 vCPUs (AMD EPYC, Intel Xeon).", "vibrations with outer waters by B3LYP-D4 in C-PCM water, in PySCF, 5 runs (53 to 57 atoms): 1,999 to 4,076 s each on 32 vCPUs (AMD EPYC, Intel Xeon).", "def2-TZVPD single points in PySCF, in three functionals in SMD water, 2 runs (53 to 57 atoms): 778 to 1,240 s each on 32 vCPUs (AMD EPYC).", "a search for forms with more bound waters by a learned potential (OrbMol-v2, with a cheap continuum), with single points by B3LYP-D4 in C-PCM water in PySCF (23 atoms): 185 s on 8 vCPUs (AMD EPYC)."]}